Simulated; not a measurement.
{"material": "amorphous SiO₂/largely crystalline HfO₂ with an oxide layer of 75% Zr and 25% Na", "family": "dipole layers between amorphous silica and largely crystalline hafnia", "design": {"dopant": "Zr", "codopant": "Na", "share": 25}, "added_cations_1e14_per_cm2": {"Na": 1.81, "Zr": 5.44}, "method": "Learned potentials made this structure. NEP89 quenched the two films, and PET-MAD relaxed them, and then, with every mass set to 25 u, melted the middle of the stack at 5000 K, held it at 3200 K for 4.5 ps, cooled it to 1400 K in 9 ps and then to 100 K, and relaxed it. r²SCAN at 500 eV (PAW, Γ point, dipole correction) then relaxed it for up to 12 steps, towards 0.12 eV/Å. Atoms tagged 0 stayed where the potentials put them, and those tagged 2 moved as one body. The undoped stacks' and crystalline oxides' values were calculated beforehand in the DFT code, with the same PAW files. A threshold shift is the vacuum step of a blank, which is the same stack with a layer of HfO₂, less this stack's.", "check_against_measurements": "This method missed its check: for six elements, differences between mean shifts were 0.32 V off, where 0.25 was allowed and predicting no change gives 0.44. That supports a large change's direction, and not its size. The other quantities are unchecked. No measured shift was compared for Na. No measured shift was compared for Zr.", "limits": "There is no silicon channel, gate metal or fixed charge, and the layer was put at the interface by hand. The potentials have no explicit long-range electrostatics. PET-MAD's energies favour large dipoles more than r²SCAN's do, so it probably exaggerates differences between layers. The slab's free faces can set its gap. The melt's height is fixed by an assumed volume for each oxide, which the added thickness mostly repeats.", "note": "This is one small glass. Its step scatters from glass to glass by 0.6 to 1.2 V, depending on the layer, so only the mean of many is a prediction. A state's shares are as the DFT code divides it among the atoms, and another division would give other shares.", "zero_of_the_shifts": "The blank only adds HfO₂ to HfO₂, which should shift nothing, yet its vacuum step lies 0.26 ± 0.05 V from that of the stack with no layer, for an unknown cause. So the zero of these shifts is unsure by about that much, and those from the blank were mostly more negative than the measured ones.", "threshold_shift_of_all_cells_V": {"mean": -0.462, "standard_error": 0.076, "cells": 128, "mean_from_the_stack_with_no_layer": -0.198}, "r2SCAN": {"vacuum_step_hafnia_less_silica_eV": -0.005, "slab_gap_eV": 4.325, "highest_filled_state_shares": {"Si": 0.0, "O": 0.95, "Hf": 0.02, "Zr": 0.03, "Na": 0.0}, "lowest_empty_state_shares": {"Si": 0.25, "O": 0.69, "Hf": 0.0, "Zr": 0.01, "Na": 0.05}, "threshold_shift_V": -1.504, "largest_force_left_eV_per_angstrom": 0.659, "dopants": {"Na": {"effective_coordination_number": 4.11, "oxygen_bond_angstrom": 2.461, "share_of_its_oxygens_on_Si": 0.44, "share_of_its_oxygens_on_Hf": 0.22}, "Zr": {"effective_coordination_number": 5.25, "oxygen_bond_angstrom": 2.079, "share_of_its_oxygens_on_Si": 0.37, "share_of_its_oxygens_on_Hf": 0.52}}, "Si_O_Si_bridges": 43, "oxygens_on_one_Si": 10, "O_O_bonds": 0}, "structure_from_the_learned_potentials": {"cell_angstrom": [10.5, 10.5, 29.0], "elements": "Si O O O O O O Si O Si O O Si O Si Si O O O O O O O Si O Si Si Si O Si O O Si O Si O O O Si Si O O O O O O Si Si O O O O O O Si Si O O O O O Si Si O O O O Si O Si O Si O Hf Hf O Hf Hf Hf O O Hf Hf O O Hf Hf O Hf O O O O O O O Hf O Hf Hf O O O Hf O O O O O O Hf O O Hf O O O Hf O O O Hf O O O Hf O Hf O O O O O O O Hf Hf O Hf Hf O O O O O O O O Zr O O O Zr O Zr O O Na Zr Na O O O Zr Zr", "tags": "000101010101000101100110101010011100000101101001111000110010110010111110122221212221221211212122211112212211221111111222222112211121212112212111111111111111111111111", "positions_angstrom": [[4.192, 7.309, 6.272], [10.113, 2.678, 6.948], [5.676, 0.878, 5.15], [2.18, 6.066, 10.833], [7.445, 2.252, 6.656], [4.239, 5.185, 12.442], [2.158, 2.069, 6.427], [4.928, 8.86, 11.755], [2.629, 6.923, 6.045], [1.947, 2.545, 12.1], [1.363, 6.406, 8.373], [1.476, 9.594, 11.91], [7.486, 5.762, 8.607], [6.693, 7.176, 8.494], [5.198, 10.013, 5.97], [9.321, 0.198, 9.384], [8.448, 8.192, 6.406], [7.586, 5.024, 10.014], [0.351, 0.593, 8.826], [10.499, 6.681, 6.005], [5.989, 3.708, 5.283], [1.162, 1.96, 10.829], [4.016, 10.136, 12.227], [3.377, 1.341, 7.223], [1.031, 8.978, 16.458], [1.363, 6.176, 6.745], [7.233, 3.416, 13.238], [5.959, 2.256, 6.033], [6.355, 8.808, 12.485], [1.162, 3.162, 7.109], [6.44, 9.789, 6.991], [10.168, 5.343, 10.444], [0.833, 6.431, 9.986], [7.989, 2.109, 13.79], [8.837, 1.728, 7.253], [5.156, 6.067, 5.913], [8.263, 9.516, 8.809], [6.666, 4.734, 7.653], [5.213, 7.354, 9.111], [10.474, 9.092, 11.624], [4.788, 8.552, 5.366], [6.445, 6.885, 17.741], [4.692, 6.074, 10.001], [4.737, 2.256, 7.133], [5.854, 3.078, 12.374], [1.644, 3.34, 8.664], [6.424, 5.077, 6.059], [8.989, 2.09, 15.09], [6.62, 4.324, 14.398], [1.22, 3.674, 12.937], [8.327, 6.624, 11.926], [8.926, 6.031, 7.923], [8.643, 1.626, 8.861], [3.774, 10.405, 6.639], [4.352, 3.608, 12.837], [8.716, 5.252, 11.21], [4.245, 7.67, 7.87], [7.83, 5.786, 5.558], [5.159, 8.638, 10.129], [1.404, 4.589, 6.422], [2.133, 1.321, 13.156], [2.539, 10.256, 12.948], [8.938, 6.659, 6.413], [8.978, 0.225, 6.641], [8.365, 4.054, 12.222], [2.813, 1.052, 8.72], [0.214, 7.858, 10.535], [1.458, 1.731, 9.29], [9.552, 10.236, 10.898], [3.705, 6.216, 11.342], [9.687, 8.891, 13.053], [8.029, 9.513, 7.199], [9.979, 4.32, 18.016], [9.697, 1.486, 23.423], [4.45, 9.319, 22.322], [0.951, 7.88, 23.846], [6.198, 1.484, 23.423], [0.954, 8.192, 18.506], [9.697, 6.735, 23.422], [4.166, 9.189, 16.238], [2.699, 8.203, 22.029], [7.947, 9.322, 22.325], [2.699, 6.732, 23.419], [9.408, 1.983, 18.794], [0.945, 5.44, 23.788], [0.948, 4.069, 22.32], [9.853, 0.327, 19.766], [7.943, 5.442, 23.795], [0.944, 2.947, 18.354], [0.999, 9.511, 20.214], [7.95, 2.634, 23.849], [1.201, 1.45, 19.63], [6.199, 2.955, 22.034], [2.632, 9.413, 18.271], [7.95, 7.884, 23.85], [4.448, 7.881, 23.848], [7.947, 4.072, 22.323], [2.762, 3.952, 18.342], [7.936, 3.232, 18.01], [6.262, 5.708, 19.588], [6.138, 9.342, 18.264], [2.699, 2.952, 22.028], [4.446, 2.631, 23.848], [4.557, 2.874, 18.697], [7.944, 0.193, 23.798], [9.686, 0.233, 21.838], [8.015, 6.926, 19.723], [1.495, 2.095, 16.51], [0.951, 2.631, 23.847], [2.694, 0.228, 21.837], [2.883, 0.287, 19.744], [1.342, 5.198, 15.681], [4.514, 4.3, 20.206], [2.705, 5.597, 19.645], [4.517, 6.732, 19.59], [2.503, 6.888, 18.068], [9.736, 9.444, 18.369], [0.949, 9.319, 22.321], [9.697, 8.207, 22.034], [6.194, 0.232, 21.838], [0.945, 0.19, 23.79], [4.448, 4.07, 22.32], [2.695, 5.478, 21.836], [4.377, 6.353, 16.299], [7.94, 9.891, 20.114], [6.199, 6.732, 23.422], [6.192, 5.481, 21.836], [6.054, 0.208, 19.739], [0.912, 4.252, 20.149], [0.885, 6.772, 19.981], [4.449, 0.19, 23.793], [3.457, 2.937, 11.609], [6.2, 8.206, 22.034], [4.44, 9.523, 20.251], [9.686, 5.482, 21.837], [7.909, 8.404, 18.161], [9.711, 5.652, 19.645], [9.698, 2.957, 22.034], [2.699, 1.483, 23.42], [2.669, 10.35, 16.44], [4.448, 5.439, 23.792], [8.285, 8.959, 16.211], [7.954, 4.329, 19.988], [3.567, 1.216, 17.863], [3.909, 7.618, 12.114], [9.848, 0.713, 15.005], [2.353, 9.69, 14.425], [4.415, 1.587, 20.218], [7.814, 7.759, 13.425], [8.018, 4.927, 16.688], [9.873, 6.89, 17.796], [6.475, 1.902, 18.716], [6.171, 5.56, 15.962], [6.658, 7.007, 14.733], [9.946, 9.233, 15.267], [8.053, 2.141, 16.393], [3.697, 3.377, 14.283], [5.534, 3.506, 9.974], [4.459, 7.802, 17.689], [2.784, 7.251, 14.97], [9.502, 7.054, 14.828], [9.948, 3.451, 15.113], [5.943, 4.297, 17.996], [1.638, 3.436, 14.939], [9.854, 5.562, 16.102]]}, "structure_after_r2SCAN": {"cell_angstrom": [10.5, 10.5, 29.0], "elements": "Si O O O O O O Si O Si O O Si O Si Si O O O O O O O Si O Si Si Si O Si O O Si O Si O O O Si Si O O O O O O Si Si O O O O O O Si Si O O O O O Si Si O O O O Si O Si O Si O Hf Hf O Hf Hf Hf O O Hf Hf O O Hf Hf O Hf O O O O O O O Hf O Hf Hf O O O Hf O O O O O O Hf O O Hf O O O Hf O O O Hf O O O Hf O Hf O O O O O O O Hf Hf O Hf Hf O O O O O O O O Zr O O O Zr O Zr O O Na Zr Na O O O Zr Zr", "tags": "000101010101000101100110101010011100000101101001111000110010110010111110122221212221221211212122211112212211221111111222222112211121212112212111111111111111111111111", "positions_angstrom": [[4.192, 7.309, 6.272], [10.113, 2.678, 6.948], [5.676, 0.878, 5.15], [2.335, 5.956, 10.809], [7.445, 2.252, 6.656], [4.553, 4.883, 12.234], [2.158, 2.069, 6.427], [5.066, 8.688, 11.803], [2.629, 6.923, 6.045], [2.3, 2.526, 11.926], [1.363, 6.406, 8.373], [1.644, 9.643, 11.669], [7.486, 5.762, 8.607], [6.693, 7.176, 8.494], [5.198, 10.013, 5.97], [9.351, 0.172, 9.396], [8.448, 8.192, 6.406], [7.71, 5.024, 10.007], [0.345, 0.628, 8.827], [10.499, 6.681, 6.005], [5.989, 3.708, 5.283], [1.252, 2.006, 10.823], [4.193, 10.011, 12.156], [3.377, 1.341, 7.223], [1.926, 8.41, 16.194], [1.363, 6.176, 6.745], [7.678, 3.082, 13.054], [5.959, 2.256, 6.033], [6.452, 8.68, 12.608], [1.162, 3.162, 7.109], [6.44, 9.789, 6.991], [10.308, 5.313, 10.423], [0.984, 6.365, 9.987], [8.649, 1.816, 13.362], [8.837, 1.728, 7.253], [5.156, 6.067, 5.913], [8.263, 9.516, 8.809], [6.666, 4.734, 7.653], [5.213, 7.354, 9.111], [10.666, 9.018, 11.503], [4.788, 8.552, 5.366], [7.214, 6.444, 17.387], [4.767, 6.021, 9.905], [4.737, 2.256, 7.133], [6.347, 2.83, 12.05], [1.644, 3.34, 8.664], [6.424, 5.077, 6.059], [9.623, 1.637, 14.709], [6.938, 3.584, 14.369], [1.891, 3.762, 12.826], [8.525, 6.785, 11.807], [8.926, 6.031, 7.923], [8.643, 1.626, 8.861], [3.774, 10.405, 6.639], [4.809, 3.282, 12.507], [8.861, 5.352, 11.196], [4.245, 7.67, 7.87], [7.83, 5.786, 5.558], [5.258, 8.585, 10.167], [1.404, 4.589, 6.422], [2.337, 1.267, 12.997], [2.695, 10.191, 12.764], [8.938, 6.659, 6.413], [8.978, 0.225, 6.641], [8.642, 4.134, 12.243], [2.813, 1.052, 8.72], [0.416, 7.833, 10.408], [1.476, 1.745, 9.287], [9.622, 10.14, 10.877], [3.884, 6.011, 11.299], [10.061, 8.649, 12.954], [8.029, 9.513, 7.199], [10.721, 3.847, 17.697], [10.534, 0.988, 23.024], [5.286, 8.821, 21.923], [1.788, 7.382, 23.447], [7.035, 0.986, 23.024], [1.765, 7.689, 18.157], [10.534, 6.237, 23.023], [4.892, 8.769, 15.773], [3.536, 7.704, 21.63], [8.784, 8.824, 21.926], [3.536, 6.234, 23.02], [10.216, 1.499, 18.385], [1.782, 4.941, 23.39], [1.785, 3.57, 21.921], [10.652, -0.178, 19.324], [8.78, 4.944, 23.396], [1.723, 2.493, 18.032], [1.754, 9.005, 19.797], [8.786, 2.136, 23.45], [2.005, 0.934, 19.22], [7.036, 2.456, 21.635], [3.499, 8.91, 17.948], [8.787, 7.385, 23.451], [5.285, 7.382, 23.449], [8.784, 3.574, 21.924], [3.588, 3.437, 17.999], [8.743, 2.772, 17.623], [7.054, 5.258, 19.244], [6.964, 8.918, 17.81], [3.536, 2.454, 21.629], [5.283, 2.133, 23.449], [5.384, 2.381, 18.346], [8.78, -0.306, 23.399], [10.523, -0.265, 21.439], [8.8, 6.485, 19.344], [2.279, 1.49, 16.235], [1.788, 2.132, 23.448], [3.531, -0.27, 21.438], [3.722, -0.174, 19.38], [2.104, 4.502, 15.759], [5.353, 3.833, 19.826], [3.531, 5.109, 19.256], [5.31, 6.273, 19.201], [3.304, 6.414, 17.693], [10.512, 9.033, 17.785], [1.786, 8.82, 21.922], [10.534, 7.708, 21.635], [7.031, -0.267, 21.439], [1.782, -0.309, 23.391], [5.285, 3.571, 21.922], [3.532, 4.98, 21.437], [5.134, 6.003, 15.934], [8.775, 9.366, 19.686], [7.036, 6.234, 23.023], [7.029, 4.983, 21.437], [6.893, -0.268, 19.344], [1.734, 3.739, 19.764], [1.71, 6.251, 19.616], [5.286, -0.309, 23.394], [3.835, 2.607, 11.337], [7.036, 7.707, 21.635], [5.291, 9.039, 19.84], [10.523, 4.984, 21.438], [8.704, 7.907, 17.731], [10.493, 5.186, 19.288], [10.535, 2.458, 21.635], [3.536, 0.985, 23.022], [3.413, 9.915, 16.143], [5.285, 4.94, 23.393], [8.897, 8.323, 15.602], [8.75, 3.869, 19.616], [4.43, 0.718, 17.522], [4.112, 7.388, 12.139], [10.423, 0.24, 14.679], [2.531, 9.551, 14.206], [5.242, 1.111, 19.871], [8.072, 7.852, 13.476], [8.792, 4.474, 16.314], [10.623, 6.434, 17.495], [7.308, 1.451, 18.393], [6.842, 5.023, 15.753], [7.519, 6.288, 14.353], [10.807, 8.755, 15.033], [8.666, 1.69, 15.998], [4.29, 2.89, 13.974], [6.614, 2.881, 9.704], [5.239, 7.439, 17.32], [3.092, 6.49, 15.035], [10.891, 6.676, 14.657], [10.668, 2.924, 14.805], [6.735, 3.839, 17.643], [2.33, 2.884, 14.723], [10.646, 5.079, 15.785]]}, "run_times": ["melt and quench of 2 cells with the learned potential PET-MAD, 64 runs (165 atoms): 2,110 to 6,546 s each on 4 vCPUs (AMD EPYC, Intel Xeon).", "r²SCAN relaxation, 128 runs (165 atoms): 109 to 1,124 s each on 16 vCPUs (AMD EPYC, Intel Xeon).", "HSE06 single point, 4 runs (165 atoms): 453 to 757 s each on 16 vCPUs (AMD EPYC)."]}